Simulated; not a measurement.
{"formula": "Zr5Si3", "space_group": "P6_3/mcm", "property": "relaxed structure and ground state", "method": {"name": "optB88-vdW", "program": "VASP 6.6.1", "in_general": "The crystal is relaxed with density functional theory in VASP, a plane-wave PAW code, using optB88-vdW, a nonlocal van der Waals functional, with spin. DFT starts from a learned potential's guess (PET-MAD or PET-OMat) where that lies near the starting structure, and from the starting structure too where the guess goes far. A few collinear magnetic orders are tried wherever a moment survives, and the relaxation keeps the starting symmetry unless such an order lowers it. All this is at 0 K, for perfectly ordered crystals, without zero-point energy, spin–orbit coupling or a Hubbard U. VASP gives the energies, forces and stresses, and our own optimiser moves the atoms and the cell, with the stress corrected for the finite cutoff."}, "values": {"volume_Å3_per_atom": 19.33, "density_g_per_cm3": 5.8, "formation_energy_eV_per_atom": -0.78, "band_gap_eV": 0.0, "magnetic_order": "none"}, "structure": {"cell": {"a": 8.005, "c": 5.575}, "sites": [["Zr", "4d", "1/3", "2/3", 0], ["Zr", "6g", 0.2532, 0, 0.25], ["Si", "6g", 0.6116, 0, 0.25]], "relaxed_in": "optB88-vdW", "starting_structure": "a measured one from the Crystallography Open Database", "before_relaxation": {"space_group": "P6_3/mcm", "cell": {"a": 7.886, "c": 5.558}, "sites": [["Zr", "4d", "1/3", "2/3", 0], ["Zr", "6g", 0.25, 0, 0.25], ["Si", "6g", 0.61, 0, 0.25]]}}, "measured": ["Measured at an unlisted temperature: a = 7.886 Å and c = 5.558 Å (Monatshefte für Chemie 84, 677, 1953; COD 1540890). The relaxed volume is 3.4% larger. In the measured cell, the relaxed fractional coordinates put every atom within 0.03 Å of its measured place."], "notes_on_the_results": {"notes": ["Relaxed Zr₅Si₃: space group P6_3/mcm, 16 atoms in the primitive cell, 19.33 Å³ per atom, 5.80 g/cm³", "Neighbours: Zr1 has 8 Zr (2 at 2.79 and 6 at 3.34 Å) and 6 Si at 2.84 Å. Zr2 has 5 Si (2 at 2.73, 1 at 2.87 and 2 at 2.99 Å) and 10 Zr (4 at 3.34, 4 at 3.45 and 2 at 3.51 Å). Si has 9 Zr at 2.73 to 2.99 Å. The shortest Si–Si distance is 3.31 Å.", "Formation energy: −0.780 eV per atom, from hcp Zr (space group P6_3/mmc) and Si (space group Fd-3m).", "Magnetism: no moments. No lower state came from starting with parallel spins.", "Band gap (optB88-vdW): none, so it is a metal. The density of states at the Fermi level, averaged over about 0.1 eV, is 0.46 per eV per atom."]}, "run_times": {"this_calculation": ["VASP, optB88-vdW single point, 4 runs (16 atoms): from 54 s (96 k-points, light settings) to 1.7 min (175 k-points) on 32 vCPUs, summing to 5.1 min.", "The learned potential PET-OMat, finite-difference Hessian to precondition DFT's relaxation, 2 runs (16 atoms): 8 to 11 s each on 4 vCPUs (Intel Xeon).", "VASP, optB88-vdW relaxation, 2 runs (16 atoms): 3.1 min (175 k-points, 3 steps) and 4.0 min (96 k-points, 4 steps) on 32 vCPUs (AMD EPYC).", "VASP, optB88-vdW single point with band energies (16 atoms, 175 k-points, bands at 68 k-points): 3.8 min on 32 vCPUs (AMD EPYC).", "Together these used 8.5 vCPU-hours."]}}